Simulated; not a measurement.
{"formula": "Rb2MnFeH6", "space_group": "P-3m1", "property": "magnetocrystalline anisotropy and orbital moments", "method": {"name": "r²SCAN with spin–orbit coupling, by second variation with a local stand-in for r²SCAN's exchange–correlation kernel in the spins' response", "program": "dft", "known_error": "Our tests hardly cover such a crystal, and so don't give its error."}, "notes": ["These values belong to the calculated collinear order, which may well not be the real one, and another order would have others.", "Orbital moments are means over a site's atoms, within atomic spheres, in second variation, and positive where parallel to the atom's spin.", "None of the insulators with first-row d³ or high-spin d⁵ ions that we set against measurement had a measured anisotropy over 0.3 meV per magnetic atom. Where the calculated one was larger, PBE and r²SCAN have differed by as much as a factor of two or three.", "The finest k-mesh has 640 points, with 90 empty bands and a smearing of 0.05 eV.", "The anisotropy is for 0 K, and includes the dipolar energy. We haven't tested the orbital moments against measurements.", "The remaining notes are on the crystal's structure and ground state.", "r²SCAN can choose the wrong magnetic order, or give one to a crystal that really has none."], "caution": "Some of these results are doubtful; see the notes after them.", "structure": {"cell": {"a": 5.996, "c": 4.776}, "sites": [["Rb", "2d", "1/3", "2/3", 0.2756], ["Mn", "1a", 0, 0, 0], ["Fe", "1b", 0, 0, 0.5], ["H", "6i", 0.1277, 0.8723, 0.7006]], "relaxed_in": "r²SCAN", "starting_structure": "a guess, made by putting other elements into another crystal's structure, and relaxing or resizing it with learned potentials"}, "values": {"anisotropy_constant_MJ_per_m3": -0.56, "anisotropy_energy_meV_per_magnetic_atom": -0.52, "easy_plane_at_right_angles_to": "c", "direction_is_clear_of_the_known_error": null, "field_that_turns_it_out_of_the_plane_T": 3.6, "spin_magnetisation_T": 0.39, "orbital_moments_μB": {"spins along c": {"Mn": -0.005, "Fe": 0.005}, "spins along a": {"Mn": 0.006, "Fe": 0.009}}}, "ground_state": {"method": "r²SCAN", "program": "dft", "energy_above_hull_meV_per_atom": 0, "magnetic_order": "ferromagnetic", "kind_of_order_is_decided_in_this_method": false}, "notes_on_the_results": {"notes": ["These values may be far off, even in sign, since it is an insulator whose Fe has 3 of one spin's d orbitals, and 3 of the other's, over 80% full.", "Spin–orbit coupling is added to the collinear state by second variation. In r²SCAN the spin moments within atomic spheres are Mn 3.65, Fe 0.43 μB. The magnetic atoms are taken to be those of Mn. Without spin–orbit coupling, and on a rough k-mesh, the gap is about 1.5 eV.", "The spins come out lying in the plane at right angles to c. Along c they cost 0.52 meV per magnetic atom more, so K = −0.56 MJ/m³, to within about 0.01 from the k-points and their smearing.", "In meV per magnetic atom, the energy along a less that along c is made of −0.57 from spin–orbit coupling in second variation and +0.05 from the dipolar fields of every atom's moment, an anion's too (without a sample's shape). Half the change in each element's spin–orbit energy is Rb +0.03, Mn −0.29, Fe −0.30, H +0.00. That splits what two elements cause together equally between them, and would add up to the first part if second order were exact.", "As a magnet it has no easy axis, and so no magnetic hardness.", "The remaining notes are on the crystal's structure and ground state.", "The magnetic order is undecided, since the lowest states are too close to rank with confidence.", "Without a U, the gap in r²SCAN of a compound with moments on an open d shell can be several times too narrow."]}, "run_times": {"this_property": ["r²SCAN single point with force-theorem magnetic anisotropy (10 atoms, 80 k-points, spin-polarised): 36 s on 4 vCPUs (Intel Xeon).", "r²SCAN single point with force-theorem magnetic anisotropy (10 atoms, 80 k-points, 640-point k-mesh for the non-self-consistent bands, spin-polarised): 21 s on 16 vCPUs (Intel Xeon).", "pymatgen, Ewald sums of magnetic dipoles: 1 s on 4 vCPUs (AMD EPYC).", "Together these used 8.1 vCPU-minutes."]}}